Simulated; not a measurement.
{"formula": "Zr4TiZn7", "space_group": "P-1", "property": "relaxed structure and formation energy", "method": {"name": "r²SCAN", "program": "dft", "known_error": "On alloys and other crystals with few anions or none in our tests, it missed measured formation enthalpies by 0.05 eV per atom and volumes by 1.5% on average. Its competing phases and elements may have used any of our builds. Put on one zero, their energies agreed within 0.13 meV per atom in nine of ten, but about one magnetic run in fifty ended in another state."}, "notes": ["A learned potential took the relaxation's first steps, and DFT finished it. No distortion of lower symmetry was looked for, except any that an order of spins or orbitals brings, so the crystal may be unstable against one.", "The hull is built from a list of measured and predicted phases of these elements, in the same method. Most of those were relaxed by a learned potential and then loosely by DFT, which in a few left the potential's cell as it was.", "In our tests the cohesive energies of 22 transition metals missed by 0.4 eV per atom on average, and a compound carries its elements' errors in proportion.", "The states at the Fermi level are averaged over about 0.1 eV.", "A label such as Zr1 counts that element's sites, in the structure's order.", "The formation energy is relative to ω-Zr (lower in r²SCAN than its usual form), ω-Ti (lower in r²SCAN than its usual form) and hcp Zn.", "Our list of phases has no other structure of this formula, so none was compared.", "r²SCAN can give a metal moments that are too large, or that the real one lacks, and can choose the wrong order."], "values": {"formation_energy_eV_per_atom": -0.233, "energy_above_hull_meV_per_atom": 106, "cohesive_energy_eV_per_atom": 3.38, "band_gap_eV": 0.0, "states_at_fermi_level_per_eV_per_atom": 0.56, "unenhanced_sommerfeld_coefficient_mJ_per_K2_per_mol_of_atoms": 1.32, "density_g_per_cm3": 6.91, "volume_Å3_per_atom": 17.43, "magnetic_order": "antiferromagnetic", "kind_of_order_is_decided_in_this_method": true, "net_moment_μB_per_formula_unit": 0.0, "dimensions_of_bonding": 3, "is_polar": false, "nearest_neighbours_Å": {"Zn–Zn": 2.38, "Ti–Zn": 2.74, "Zr–Zn": 2.76}, "neighbours": {"Zr1 and Zr2": "9 Zn at 2.76 to 3.22 Å, 1 Ti at 2.94 to 3.09 Å and 4 Zr at 3.11 to 3.41 Å", "Ti": "8 Zn at 2.74 to 3.04 Å and 4 Zr (2 at 2.94 and 2 at 3.09 Å)", "Zn1": "4 Zn (2 at 2.59 and 2 at 2.65 Å), 2 Ti at 2.79 Å and 6 Zr (2 at 3.18, 2 at 3.21 and 2 at 3.22 Å)", "Zn2": "4 Zn (1 at 2.43, 1 at 2.59 and 2 at 2.61 Å), 1 Ti at 2.74 Å and 5 Zr at 2.85 to 3.01 Å", "Zn3": "4 Zn at 2.43 to 2.61 Å and 6 Zr at 2.76 to 3.15 Å", "Zn4": "4 Zn at 2.38 to 2.65 Å, 4 Zr at 2.76 to 3.02 Å and 2 Ti at 2.94 and 3.04 Å"}, "lowest_mixture_of_other_formulas": [{"formula": "ZrZn2", "space_group": "Fd-3m", "share_of_atoms": 0.5, "formation_energy_eV_per_atom": -0.374, "structure_is_from": "the Materials Project"}, {"formula": "ZrZn", "space_group": "Pm-3m", "share_of_atoms": 0.333, "formation_energy_eV_per_atom": -0.322, "structure_is_from": "the Materials Project"}, {"formula": "TiZn", "space_group": "P4/mmm", "share_of_atoms": 0.167, "formation_energy_eV_per_atom": -0.263, "structure_is_by_analogy": true}], "energy_above_that_mixture_meV_per_atom": 106}, "structure": {"cell": {"a": 5.482, "b": 5.577, "c": 7.831, "alpha": 79, "beta": 75.4, "gamma": 65.1}, "sites": [["Zr", "2i", 0.1509, 0.2616, 0.6269], ["Zr", "2i", 0.4847, 0.3528, 0.2043], ["Ti", "1a", 0, 0, 0], ["Zn", "1c", 0, 0.5, 0], ["Zn", "2i", 0.0433, 0.1797, 0.2886], ["Zn", "2i", 0.3294, 0.7363, 0.4557], ["Zn", "2i", 0.4915, 0.1534, 0.8705]], "relaxed_in": "r²SCAN", "before_relaxation": {"source": "a calculated one from the Alexandria database", "space_group": "P-1", "cell": {"a": 5.521, "b": 5.602, "c": 7.882, "alpha": 79, "beta": 75.72, "gamma": 65.11}, "sites": [["Zr", "2i", 0.1498, 0.2651, 0.6275], ["Zr", "2i", 0.4812, 0.3504, 0.2063], ["Ti", "1a", 0, 0, 0], ["Zn", "1c", 0, 0.5, 0], ["Zn", "2i", 0.0411, 0.179, 0.2877], ["Zn", "2i", 0.3299, 0.7367, 0.455], ["Zn", "2i", 0.4911, 0.1567, 0.8714]]}}, "run_times": {"relaxation_and_ground_state": ["The learned potential PET-MAD, first guess at the structure, which DFT may not use (12 atoms): 16 s on 4 vCPUs (AMD EPYC).", "r²SCAN single point (12 atoms, 60 k-points, spin-polarised): 38 s on 4 vCPUs (Intel Xeon).", "r²SCAN single point, 14 runs: from 10 s (12 atoms, 224 k-points, light settings) to 2.1 min (24 atoms, 243 k-points, spin-polarised) on 16 vCPUs, summing to 13 min.", "r²SCAN relaxation, 2 runs (spin-polarised, 5 steps): 44 s (12 atoms, 210 k-points) and 79 s (24 atoms, 112 k-points) on 16 vCPUs (Intel Xeon).", "r²SCAN single point with band energies (24 atoms, 243 k-points, bands at 286 k-points, spin-polarised): 4.7 min on 16 vCPUs (Intel Xeon).", "Together these used 5.3 vCPU-hours."]}}